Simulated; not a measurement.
{"formula": "C15H15NO5", "space_group": "P-1", "property": "electric field gradients and quadrupole couplings", "method": {"name": "r²SCAN+rVV10", "program": "dft", "known_error": "In our tests on 74 crystals, 83 quadrupole couplings of various elements lay typically 10% from the measured ones, and within 25% four times in five, though small ones can be far off."}, "notes": ["The gradients are for atoms at rest. Vzz is the tensor's principal value of largest size. A coupling is the size of eQVzz/h, for the isotope's tabulated quadrupole moment Q (Stone, IAEA, INDC(NDS)-0833, 2021). A site's number counts its element's sites in the structure's order.", "Our tests had no ²H, and no ¹⁴N in a molecule. Where water or a CH₃, NH₃ or NH₄ group turns, a measured coupling is an average, and can be far smaller.", "The remaining notes are on the crystal's structure and ground state.", "In a crystal of molecules, the gap in r²SCAN+rVV10 was typically 35 to 45% narrower than by G₀W₀ in our tests."], "caution": "Some of these results are doubtful; see the notes after them.", "structure": {"cell": {"a": 8.46, "b": 8.771, "c": 10.652, "alpha": 113.87, "beta": 90.69, "gamma": 117.5}, "sites": [["C", "2i", 0.0275, 0.3833, 0.3197], ["C", "2i", 0.0425, 0.2258, 0.4561], ["C", "2i", 0.0284, 0.4544, 0.7965], ["C", "2i", 0.0596, 0.7703, 0.6453], ["C", "2i", 0.0625, 0.2547, 0.8823], ["C", "2i", 0.1274, 0.4417, 0.8951], ["C", "2i", 0.1503, 0.2226, 0.9697], ["C", "2i", 0.2105, 0.5281, 0.3878], ["C", "2i", 0.2251, 0.3681, 0.5223], ["C", "2i", 0.2593, 0.9242, 0.7067], ["C", "2i", 0.308, 0.5205, 0.4883], ["C", "2i", 0.2867, 0.6018, 0.0049], ["C", "2i", 0.3091, 0.3823, 0.0757], ["C", "2i", 0.3375, 0.1853, 0.165], ["C", "2i", 0.3737, 0.57, 0.0944], ["H", "2i", 0.0267, 0.8921, 0.5175], ["H", "2i", 0.0601, 0.8646, 0.2005], ["H", "2i", 0.0956, 0.6797, 0.2757], ["H", "2i", 0.1012, 0.0773, 0.9545], ["H", "2i", 0.196, 0.737, 0.8403], ["H", "2i", 0.2162, 0.1557, 0.2081], ["H", "2i", 0.2789, 0.6462, 0.3615], ["H", "2i", 0.302, 0.3615, 0.6002], ["H", "2i", 0.3055, 0.0686, 0.0597], ["H", "2i", 0.3236, 0.9924, 0.467], ["H", "2i", 0.4389, 0.9672, 0.3576], ["H", "2i", 0.4502, 0.6345, 0.5385], ["H", "2i", 0.445, 0.2009, 0.2343], ["H", "2i", 0.4654, 0.8806, 0.0909], ["H", "2i", 0.4942, 0.69, 0.1787], ["O", "2i", 0.3266, 0.9715, 0.37], ["O", "2i", 0.3396, 0.948, 0.8203], ["O", "2i", 0.3372, 0.0208, 0.643], ["O", "2i", 0.3441, 0.7769, 0.017], ["O", "2i", 0.4095, 0.3677, 0.1634], ["N", "2i", 0.0731, 0.6101, 0.7821]], "relaxed_in": "r²SCAN+rVV10", "starting_structure": "a measured one from the Crystallography Open Database"}, "values": {"sites": {"C1": {"Vzz_1e21_V_per_m2": -2.85, "asymmetry": 0.07}, "C2": {"Vzz_1e21_V_per_m2": 3.2, "asymmetry": 0.16}, "C3": {"Vzz_1e21_V_per_m2": 4.29, "asymmetry": 0.72}, "C4": {"Vzz_1e21_V_per_m2": 2.03, "asymmetry": 0.49}, "C5": {"Vzz_1e21_V_per_m2": 3.79, "asymmetry": 0.21}, "C6": {"Vzz_1e21_V_per_m2": 1.06, "asymmetry": 0.81}, "C7": {"Vzz_1e21_V_per_m2": 1.51, "asymmetry": 0.54}, "C8": {"Vzz_1e21_V_per_m2": 2.58, "asymmetry": 0.31}, "C9": {"Vzz_1e21_V_per_m2": 3.04, "asymmetry": 0.04}, "C10": {"Vzz_1e21_V_per_m2": 3.56, "asymmetry": 0.24}, "C11": {"Vzz_1e21_V_per_m2": 3.38, "asymmetry": 0.04}, "C12": {"Vzz_1e21_V_per_m2": -3.46, "asymmetry": 0.46}, "C13": {"Vzz_1e21_V_per_m2": -3.84, "asymmetry": 0.32}, "C14": {"Vzz_1e21_V_per_m2": 4.97, "asymmetry": 0.11}, "C15": {"Vzz_1e21_V_per_m2": 1.28, "asymmetry": 0.44}, "H1": {"Vzz_1e21_V_per_m2": 2.88, "asymmetry": 0.04, "isotope": "2H", "quadrupole_coupling_size_MHz": 0.199, "highest_NQR_line_MHz": 0.152}, "H2": {"Vzz_1e21_V_per_m2": 2.72, "asymmetry": 0.07, "isotope": "2H", "quadrupole_coupling_size_MHz": 0.188, "highest_NQR_line_MHz": 0.144}, "H3": {"Vzz_1e21_V_per_m2": 2.46, "asymmetry": 0.08, "isotope": "2H", "quadrupole_coupling_size_MHz": 0.17, "highest_NQR_line_MHz": 0.131}, "H4": {"Vzz_1e21_V_per_m2": 2.95, "asymmetry": 0.09, "isotope": "2H", "quadrupole_coupling_size_MHz": 0.204, "highest_NQR_line_MHz": 0.158}, "H5": {"Vzz_1e21_V_per_m2": 2.7, "asymmetry": 0.13, "isotope": "2H", "quadrupole_coupling_size_MHz": 0.186, "highest_NQR_line_MHz": 0.146}, "H6": {"Vzz_1e21_V_per_m2": 2.72, "asymmetry": 0.09, "isotope": "2H", "quadrupole_coupling_size_MHz": 0.188, "highest_NQR_line_MHz": 0.145}, "H7": {"Vzz_1e21_V_per_m2": 2.83, "asymmetry": 0.09, "isotope": "2H", "quadrupole_coupling_size_MHz": 0.195, "highest_NQR_line_MHz": 0.151}, "H8": {"Vzz_1e21_V_per_m2": 2.83, "asymmetry": 0.06, "isotope": "2H", "quadrupole_coupling_size_MHz": 0.196, "highest_NQR_line_MHz": 0.15}, "H9": {"Vzz_1e21_V_per_m2": 2.68, "asymmetry": 0.07, "isotope": "2H", "quadrupole_coupling_size_MHz": 0.185, "highest_NQR_line_MHz": 0.142}, "H10": {"Vzz_1e21_V_per_m2": 3.6, "asymmetry": 0.13, "isotope": "2H", "quadrupole_coupling_size_MHz": 0.249, "highest_NQR_line_MHz": 0.194}, "H11": {"Vzz_1e21_V_per_m2": 3.67, "asymmetry": 0.12, "isotope": "2H", "quadrupole_coupling_size_MHz": 0.254, "highest_NQR_line_MHz": 0.198}, "H12": {"Vzz_1e21_V_per_m2": 2.81, "asymmetry": 0.05, "isotope": "2H", "quadrupole_coupling_size_MHz": 0.194, "highest_NQR_line_MHz": 0.148}, "H13": {"Vzz_1e21_V_per_m2": 2.8, "asymmetry": 0.09, "isotope": "2H", "quadrupole_coupling_size_MHz": 0.193, "highest_NQR_line_MHz": 0.149}, "H14": {"Vzz_1e21_V_per_m2": 2.06, "asymmetry": 0.19, "isotope": "2H", "quadrupole_coupling_size_MHz": 0.142, "highest_NQR_line_MHz": 0.113}, "H15": {"Vzz_1e21_V_per_m2": 2.72, "asymmetry": 0.1, "isotope": "2H", "quadrupole_coupling_size_MHz": 0.188, "highest_NQR_line_MHz": 0.146}, "O1": {"Vzz_1e21_V_per_m2": -13.4, "asymmetry": 0.87, "isotope": "17O", "quadrupole_coupling_size_MHz": 8.3, "highest_NQR_line_MHz": 2.24}, "O2": {"Vzz_1e21_V_per_m2": -11.4, "asymmetry": 0.77, "isotope": "17O", "quadrupole_coupling_size_MHz": 7.06, "highest_NQR_line_MHz": 1.94}, "O3": {"Vzz_1e21_V_per_m2": -13.0, "asymmetry": 0.5, "isotope": "17O", "quadrupole_coupling_size_MHz": 8.06, "highest_NQR_line_MHz": 2.32}, "O4": {"Vzz_1e21_V_per_m2": 13.9, "asymmetry": 0.34, "isotope": "17O", "quadrupole_coupling_size_MHz": 8.59, "highest_NQR_line_MHz": 2.52}, "O5": {"Vzz_1e21_V_per_m2": 16.5, "asymmetry": 0.55, "isotope": "17O", "quadrupole_coupling_size_MHz": 10.2, "highest_NQR_line_MHz": 2.92}, "N": {"Vzz_1e21_V_per_m2": 3.79, "asymmetry": 0.65, "Vzz_axis": "at 88° to the line to its nearest atom, an H", "isotope": "14N", "quadrupole_coupling_size_MHz": 1.87, "highest_NQR_line_MHz": 1.71}}}, "ground_state": {"method": "r²SCAN+rVV10", "program": "dft", "energy_above_hull_meV_per_atom": 184, "magnetic_order": "none"}, "notes_on_the_results": {"notes": ["By Löwdin's projections, N's p orbital along the axis of Vzz holds 1.18 electrons, and the two across it 1.39 each on average. These counts move charge from anions to cations, so they compare only between sites with like neighbours, and to about 0.03 electron. In our tests such counts followed large changes of a gradient, but not always those of about 10%.", "Where the asymmetry is near 1, Vzz's sign and axis say little.", "The remaining notes are on the crystal's structure and ground state.", "Its volume ends 7% smaller than in the measured structure from which it began. The calculation leaves out thermal and zero-point expansion."]}, "run_times": {"this_property": ["r²SCAN+rVV10 single point with electric field gradients (72 atoms, 80 k-points): 54 s on 16 vCPUs (Intel Xeon).", "r²SCAN+rVV10 single point (72 atoms, 80 k-points): 2.4 min on 16 vCPUs (Intel Xeon).", "Together these used 53 vCPU-minutes."]}}